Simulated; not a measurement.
{"formula": "Ca2Co", "space_group": "Pnma", "property": "magnetic ground state among collinear orders", "method": {"name": "r²SCAN+rVV10", "program": "dft", "known_error": "On metals of V to Ni other than oxides and halides in our tests, it told rightly whether a magnet has a net moment or is an antiferromagnet in 82 of 96, made strong magnets' net moments 14% too large on average, and gave moments to 13 of 22 that have no magnetic order. Its competing phases and elements may have used any of our builds. Put on one zero, their energies agreed within 0.13 meV per atom in nine of ten, but about one magnetic run in fifty ended in another state."}, "notes": ["The moments are spins alone, and a site's is that within a sphere whose radius is about 0.4 of its atom's shortest bond.", "A label such as Ca1 counts that element's sites, in the structure's order.", "r²SCAN puts the magnetic metals Cr, Fe and Co too low in energy beside many of their compounds, so one that has been made can seem unstable, most of all where that element is among its competing phases.", "Plain r²SCAN's moments in the antiferromagnetic metals that we tested were about right where the measured ones are large, but 1 to 2 μB too high where those are about 2 μB or less. Plain r²SCAN also gives moments, small or large, to many metals that have no magnetic order."], "caution": "Some of these results are doubtful; see the notes after them.", "values": {"magnetic_order": "antiferromagnetic", "kind_of_order_is_decided_in_this_method": true, "net_moment_μB_per_formula_unit": 0.0, "site_moments_μB": {"Ca1": [0.06, -0.06], "Ca2": [0.06, -0.06], "Co": [1.72, -1.72]}, "list_of_orders": [{"order": "the ground state's order (spins opposed in none of the Co–Co pairs at 2.24 Å, all at 5.45 Å and half at 7.69 Å)", "energy_meV_per_magnetic_atom": -9.1}, {"order": "spins opposed in none of the Co–Co pairs at 2.24 Å, none at 5.45 Å and all at 7.69 Å", "energy_meV_per_magnetic_atom": -6.6}, {"order": "parallel spins", "energy_meV_per_magnetic_atom": 0}, {"order": "spins opposed in half of the Co–Co pairs at 2.24 Å, half at 5.45 Å and none at 7.69 Å", "energy_meV_per_magnetic_atom": 133}, {"order": "spins opposed in all of the Co–Co pairs at 2.24 Å, all at 5.45 Å and all at 7.69 Å (1.0 μB on Co)", "energy_meV_per_magnetic_atom": 261}]}, "structure": {"cell": {"a": 6.046, "b": 3.986, "c": 14.93}, "sites": [["Ca", "4c", 0.1231, 0.25, 0.1641], ["Ca", "4c", 0.3691, 0.25, 0.9118], ["Co", "4c", 0.4212, 0.25, 0.5115]], "relaxed_in": "r²SCAN+rVV10", "starting_structure": "a calculated one from the Open Quantum Materials Database"}, "ground_state": {"method": "r²SCAN+rVV10", "program": "dft", "energy_above_hull_meV_per_atom": 131}, "notes_on_the_results": {"notes": ["By their coarse meshes of k-points, the list's energies can be several meV off.", "Spins are parallel out to 3.99 Å, and opposed in all of the Co–Co pairs at 5.48 Å and in all at 6.05 Å. The spins form (102) layers 1.0 to 1.9 Å apart, three up and three down.", "This is the lowest state found from 11 collinear starts. The list's distances and energies, per Co, are from rougher runs with fewer k-points, on the structure relaxed from parallel spins. With the two compared states relaxed and with the full k-points, this state lies 12.2 meV per Co below parallel spins. The list leaves out further states, from +134 up.", "In its magnetic order, a distortion shifts atoms by up to 0.01 Å, which is averaged out in the structure that is given."]}}